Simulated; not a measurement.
{"subject": "Diffusion of one Ti adatom on Pt(111) under 1.5% of biaxial tension", "series": ["Adatoms on Pt(111) under 1.5% of biaxial tension, in which the adatom changes", "Ti adatoms on Pt(111), under strain, in which the biaxial strain changes"], "substrate": "The cell has Pt₆₄ and one adatom, in 11.25 × 11.25 Å at 60°, and is 22.3 Å high. It was cut from the fcc crystal (a = 3.918 Å in PBEsol), with close-packed rows along x, and its lowest 32 atoms are held. The clean slab was relaxed in each semilocal method, also from one random shake, which found nothing lower by over 0.02 eV. No other reconstruction was tried, whatever the real face does.", "method": {"PBEsol": "Plane-wave PAW in the DFT code, with a cutoff of 420 eV (the middle of a smooth one), 3 × 3 k-points centred on Γ, Gaussian smearing of 0.15 eV extrapolated to zero, and a dipole correction. Sites and saddles were run without spin, unless a test of each found a lower magnetic state. Each site and saddle is converged to 0.03 eV/Å on DFT's own forces, and each saddle's DFT curvature along its path is negative or nearly zero, unless a doubt says otherwise. Forces had an SCF tolerance of 1e-6 eV an atom, which is looser than the default. Each energy had the default, and the program's search for lower electronic states. In a magnetic slab that search keeps the order of the slab's moments.", "r²SCAN+rVV10": "Converged in the same way at its own lattice constant (+0.2%), with a cutoff of 570 eV. Its points began at PBEsol's, and it had no search of its own for other sites or paths.", "RPBE": "Converged in the same way at its own lattice constant (+1.9%), with a cutoff of 420 eV. Its points began at PBEsol's, and it had no search of its own for other sites or paths.", "search": "The learned potential PET-MAD-S v1.6.0 and then PET-OMAD-S v1.0.0, corrected to this case's 15 PBEsol points, proposed the structures. From 6 unlike places it found 2 sites and traced 2 paths between sites, and 4 exchanges with one surface atom, of which DFT followed the lowest if it came within about 0.6 eV of the hops. Every energy here is DFT's, but which sites a saddle joins, and the stability of each point in other directions, rest on that corrected potential. An exchange that DFT didn't follow can still end far below the adatom's lowest site.", "left_out": "The energies have no zero-point or thermal part, and no spin–orbit coupling. The cell is neutral, and the surface has no defects but those named."}, "known_errors": ["No measurement on a strained, capped, alloyed or partly covered metal was compared. Against 87 measured barriers on flat faces, mostly of metals, r²SCAN+rVV10's median error is 26% (0.08 eV), more often too high than too low, which misses our mark of 20%. Between cases that share an adatom or a substrate and differ by over 0.1 eV, it has the right order in 169 of 186 pairs, with a mean error of 47% of the mean difference. The measurements have errors too, and those of different laboratories sometimes differ severalfold. On the 67 that all three have, the median errors are 25% in r²SCAN+rVV10, 26% in PBEsol and 19% in RPBE.", "Against 26 measured adsorption energies of metal atoms, nearly all on metals, r²SCAN+rVV10's median error is 26% (0.53 eV; always guessing the measured median gives 15%), and it binds too strongly in 21. That misses our mark of 10%.", "A harder search from other starts, begun on another potential, was made for 24 random cases of this sort. It changed none of 31 barriers by over 0.03 eV, and 2 more had a value in only one of the searches. Rearranged structures are only met by chance, and it met one over 0.1 eV below the usual search's lowest in 1 of those cases. In one its lowest site was 1.6 eV (20%) higher.", "In 15 random cases on flat metals, two more layers with a finer k-mesh and more vacuum changed barriers by a mean of 0.01 eV (2% of their mean size) and at most 0.03 eV, and adsorption energies by a mean of 0.04 eV (1% or less of their mean size) and at most 0.14 eV. In 1 case the larger cell gave no barrier. In one more the two cells' lowest sites were unlike structures, 2.8 eV apart.", "In 11 random cases on flat metals, a wider cell changed barriers by a mean of 0.01 eV (3% of their mean size) and at most 0.07 eV, and adsorption energies by a mean of 0.04 eV (1% of their mean size) and at most 0.11 eV. In one more the two cells' lowest sites were unlike structures, 1.1 eV apart."], "meanings": "An adsorption energy is from the clean slab and the free atom, and is negative where the atom binds. A barrier for hopping is the highest saddle on the lowest route that was found from the adatom's lowest site to a copy of it, less that site's energy. A structure counts as rearranged, and not as a site, if an atom of the slab has left its place, or if the adatom lies over 2 Å below where it would touch the slab from above (by covalent radii).", "doubts": ["Some of these results are doubtful; see the notes after them."], "energies_eV": {"barrier for hopping, in the easiest direction": {"PBEsol": 0.297, "r²SCAN+rVV10": 0.286, "RPBE": 0.262}, "adsorption energy": {"PBEsol": -7.507, "r²SCAN+rVV10": -6.709, "RPBE": -6.454}}, "agreement_between_methods": ["The barrier for hopping spans 0.035 eV among these 3 methods, or 12% of their mean size.", "The adsorption energy spans 1.053 eV among these 3 methods, or 15% of their mean size.", "They agree on the sign of each energy that more than one of them gives."], "rates_per_second": {"about": "At 25, 100, 250 and 400 °C, for crossing one copy of that saddle from the site that its barrier counts from, by transition-state theory with no tunnelling or recrossing. Every method takes PBEsol's prefactors, which treat the adatom alone, on a held slab, as a quantum harmonic oscillator. The prefactors haven't been checked against measurements, and an error of 0.1 eV in a barrier changes a rate 49-fold at 25 °C and 5.6-fold at 400 °C.", "hopping, in the easiest direction": {"prefactor": "4.2e12, 4.2e12, 4.2e12, 4.2e12 (from vibrations of 5.5, 5.5 and 8.9 THz at the site, and 7.1 and 9.1 THz across the saddle)", "PBEsol": "4.0e7, 4.1e8, 5.7e9, 2.5e10", "r²SCAN+rVV10": "6.1e7, 5.7e8, 7.3e9, 3.0e10", "RPBE": "1.6e8, 1.2e9, 1.2e10, 4.5e10", "fastest_over_slowest": "3.9, 3, 2.2, 1.8"}}, "routes_in_PBEsol": {"barrier for hopping, in the easiest direction": "Routes of this height span the whole plane. On the corrected potential one of them has 2 moves, of 1.6 and 1.6 Å, and advances by (-1.4, -2.4) Å."}, "sites_and_saddles_in_PBEsol": {"lowest site": {"place": "an hcp hollow (above an atom of the second layer)", "nearest_neighbours_A": "3 Pt at 2.33", "height_over_the_clean_slab's_outermost_atom_A": 1.53, "most_displaced_atom_of_the_slab": "Pt, by 0.20 Å", "adatom's_Bader_charge_e": 1.36, "adatom's_Hirshfeld_moment_muB": 0.0, "change_in_the_work_function_eV": -1.05, "atoms_around_the_adatom_A": "Ti 0.00 0.00 0.00; Pt -1.57 0.90 -1.46; Pt 0.00 -1.81 -1.46; Pt 1.57 0.90 -1.46; Pt -2.82 -1.63 -1.51; Pt 0.00 3.26 -1.51; Pt 2.82 -1.63 -1.51; Pt 0.00 0.00 -3.63"}, "saddle of the hop": {"energy_over_the_lowest_site_eV": 0.297, "place": "a bridge", "nearest_neighbours_A": "2 Pt at 2.26, 1 Pt at 2.69", "height_over_the_clean_slab's_outermost_atom_A": 1.59, "most_displaced_atom_of_the_slab": "Pt, by 0.24 Å", "adatom's_Bader_charge_e": 1.35, "adatom's_Hirshfeld_moment_muB": 0.0, "change_in_the_work_function_eV": -1.08, "adatom's_rough_share_of_the_motion_along_the_path": 0.86, "atoms_around_the_adatom_A": "Ti 0.00 0.00 0.00; Pt 1.65 -0.06 -1.55; Pt -1.65 -0.06 -1.55; Pt 0.00 2.29 -1.42; Pt 0.00 -2.43 -1.46; Pt 0.00 -0.86 -3.73; Pt 2.86 2.40 -1.57; Pt -2.86 2.40 -1.57; Pt 2.85 -2.54 -1.58; Pt -2.85 -2.54 -1.58"}, "other site 1": {"energy_over_the_lowest_site_eV": 0.053, "place": "an fcc hollow (above no atom of the second layer)", "nearest_neighbours_A": "3 Pt at 2.32", "height_over_the_clean_slab's_outermost_atom_A": 1.57, "most_displaced_atom_of_the_slab": "Pt, by 0.21 Å", "adatom's_Bader_charge_e": 1.34, "adatom's_Hirshfeld_moment_muB": 0.0, "change_in_the_work_function_eV": -1.03, "atoms_around_the_adatom_A": "Ti 0.00 0.00 0.00; Pt 1.56 -0.90 -1.46; Pt -1.56 -0.90 -1.46; Pt 0.00 1.80 -1.46; Pt 2.83 1.63 -1.55; Pt 0.00 -3.26 -1.55; Pt -2.83 1.63 -1.55; Pt 1.38 0.80 -3.73; Pt -1.39 0.80 -3.73; Pt 0.00 -1.60 -3.73"}}, "clean_surface": {"work_function_eV": {"PBEsol": 5.78, "r²SCAN+rVV10": 5.76, "RPBE": 5.51}, "top_layer's_d_band_centre_from_the_Fermi_level_eV": {"PBEsol": {"Pt": -2.26}}, "largest_Hirshfeld_moment_of_an_atom_muB": {"PBEsol": 0.0, "r²SCAN+rVV10": 0.37, "RPBE": 0.0}}, "free_atom": {"moment_muB": {"PBEsol": 4.0, "r²SCAN+rVV10": 4.0, "RPBE": 3.7}, "note": "Each is that method's lowest state, while the real atom has 2 unpaired electrons (by ASE's table)."}, "notes_on_the_results": {"doubts": ["For the clean slab, the program warned in RPBE that it couldn't rule out a lower magnetic state.", "The clean slab is magnetic in r²SCAN+rVV10 (up to 0.37 μB on an atom), but not in PBEsol and RPBE. That magnetism may be an error of the functional, which its values then carry."]}, "run_times": ["r²SCAN+rVV10 relaxation of a bulk metal in the DFT code (1 atoms): 10 s on 8 vCPUs (AMD EPYC).", "r²SCAN+rVV10 relaxation of a clean slab (64 atoms): 1,357 s on 16 vCPUs (AMD EPYC).", "PBEsol relaxation of a bulk metal in the DFT code (1 atoms): 7 s on 8 vCPUs (AMD EPYC).", "PBEsol relaxation of a clean slab, 2 runs (64 atoms): 146 to 614 s each on 16 vCPUs (Intel Xeon).", "search for sites and paths on the learned potential PET-MAD-S v1.6.0 (65 atoms): 314 s on 8 vCPUs (AMD EPYC).", "PBEsol single points that steer the search in the DFT code, 4 runs (65 atoms): 13 s each on one H100.", "search for sites and paths on the learned potential PET-OMAD-S v1.0.0, corrected to the DFT points so far, 3 runs (65 atoms): 102 to 149 s each on 8 vCPUs (AMD EPYC, Intel Xeon).", "PBEsol points that settle a minimum, and its search for lower states, in the DFT code, 2 runs (65 atoms): 32 s each on one H100.", "PBEsol points that settle a saddle, and its search for lower states, in the DFT code (65 atoms): 32 s on one H100.", "PBEsol single point of a clean slab, with the search for lower states, in the DFT code (64 atoms): 325 s on 16 vCPUs (Intel Xeon).", "PBEsol states of a free atom in the DFT code (1 atoms): 24 s on 8 vCPUs (AMD EPYC).", "PBEsol single points for the adatom's vibrations in the DFT code, 2 runs (65 atoms): 20 to 23 s each on one H100.", "r²SCAN+rVV10 single point of a clean slab, with the search for lower states, in the DFT code (64 atoms): 622 s on 16 vCPUs (Intel Xeon).", "r²SCAN+rVV10 states of a free atom in the DFT code (1 atoms): 54 s on 8 vCPUs (AMD EPYC).", "r²SCAN+rVV10 points that settle a minimum, and its search for lower states, in the DFT code, 2 runs (65 atoms): 54 to 62 s each on one H100.", "r²SCAN+rVV10 points that settle a saddle, and its search for lower states, in the DFT code (65 atoms): 60 s on one H100.", "RPBE relaxation of a bulk metal in the DFT code (1 atoms): 8 s on 8 vCPUs (AMD EPYC).", "RPBE relaxation of a clean slab, 2 runs (64 atoms): 55 to 2,091 s each on 16 vCPUs (AMD EPYC, Intel Xeon).", "RPBE single point of a clean slab, with the search for lower states, in the DFT code (64 atoms): 738 s on 16 vCPUs (AMD EPYC).", "RPBE states of a free atom in the DFT code (1 atoms): 65 s on 8 vCPUs (AMD EPYC).", "RPBE points that settle a minimum, and its search for lower states, in the DFT code, 2 runs (65 atoms): 41 to 46 s each on one H100.", "RPBE points that settle a saddle, and its search for lower states, in the DFT code (65 atoms): 37 s on one H100."]}